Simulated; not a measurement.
{"formula": "AlSiO3(OH)", "space_group": "P2_1/c", "property": "phonon spectrum", "method": {"name": "harmonic phonons by finite displacements in r²SCAN", "program": "The DFT code for the forces and phonopy 4.13 for the interpolation, with our own scripts for the force constants and sums", "known_error": "In our tests of r²SCAN on insulators without moments, the highest optical frequency at Γ, without any longitudinal shift, was typically 1.3% from the measured one (91 crystals) and the entropy at 298 K 1.2% (62), with nine in ten within about 6 and 4%, but one soft polar mode was 30% too low."}, "notes": ["The force constants are from frozen waves at 8 distinct wavevectors, on a superlattice that is at least 8 Å across.", "The LO–TO splitting is from Born charges and ε∞ found by perturbation theory with r²SCAN.", "The optical frequencies at Γ are without the shift of the longitudinal modes.", "On a superlattice under 10 Å across the displacements may be off by 5% or more, since it has few of the long waves on which they rest.", "The sums over the modes are given whether or not the crystal survives to each temperature, and leave out anharmonicity and thermal expansion.", "An instability between the calculated wavevectors could be missed, as could a weak one to a uniform strain.", "The Debye temperature is that of a Debye spectrum with the same mean frequency, and can lie far from the usual one, which rests on the sound waves.", "The dispersion's lines are in the reciprocal axes of the conventional cell, and run from Γ up to the wave that doubles the primitive cell. A point with * is interpolated, which is least sure for the lowest branches, and can make a real mode imaginary. At ζ = 0 the longitudinal modes have their shift for that direction. On a superlattice under 10 Å across, a low mode with * can be off by half or more, as one was in our test of HfVGe.", "Wavevectors q are in the reciprocal axes of the conventional cell.", "The remaining notes are on the crystal's structure and ground state.", "The measured crystal that matches it was made under high pressure, and may be only metastable at normal pressure.", "The gap in r²SCAN is typically 20 to 30% too narrow, by our tests."], "values": {"has_imaginary_modes": false, "highest_frequency_cm-1": 3045, "optical_frequencies_at_gamma_cm-1": [204, 240, 243, 243, 272, 276, 287, 308, 308, 316, 325, 329, 337, 342, 347, 356, 374, 378, 387, 414, 441, 445, 445, 446, 448, 452, 459, 474, 483, 483, 489, 497, 512, 519, 526, 528, 532, 543, 548, 550, 553, 565, 592, 602, 608, 621, 624, 630, 634, 635, 651, 654, 662, 692, 707, 707, 719, 730, 776, 781, 798, 822, 823, 827, 853, 880, 888, 890, 933, 1086, 1102, 1105, 1110, 1254, 1255, 1263, 1272, 2950, 2962, 2965, 2966], "highest_longitudinal_frequency_at_gamma_cm-1": 3045, "frequencies_at_zone_boundary_cm-1": {"q = (1/2, 0, 1/2)": [113, 113, 160, 160, 204, 204, 244, 244, 294, 294, 310, 310, 321, 321, 338, 338, 348, 348, 367, 367, 383, 383, 411, 411, 428, 428, 452, 452, 462, 462, 484, 484, 494, 494, 526, 526, 529, 529, 534, 534, 546, 546, 562, 562, 580, 580, 594, 594, 630, 630, 642, 642, 646, 646, 676, 676, 699, 699, 724, 724, 787, 787, 794, 794, 818, 818, 857, 857, 881, 881, 942, 942, 1089, 1089, 1128, 1128, 1257, 1257, 1264, 1264, 2966, 2966, 2966, 2966], "q = (1/2, 0, 0)": [115, 135, 169, 188, 215, 224, 238, 239, 266, 279, 287, 303, 304, 334, 347, 350, 359, 367, 372, 376, 384, 402, 405, 407, 423, 430, 435, 436, 439, 459, 476, 479, 487, 510, 513, 519, 526, 529, 531, 538, 551, 554, 558, 569, 580, 583, 598, 601, 610, 622, 634, 635, 643, 656, 665, 697, 708, 716, 724, 729, 736, 796, 799, 805, 806, 811, 835, 876, 891, 892, 922, 967, 1080, 1099, 1112, 1146, 1258, 1259, 1262, 1263, 2949, 2962, 2970, 2975], "q = (0, 0, 1/2)": [146, 146, 156, 156, 213, 213, 253, 253, 272, 272, 286, 286, 302, 302, 340, 340, 362, 362, 380, 380, 398, 398, 405, 405, 430, 430, 434, 434, 463, 463, 485, 485, 492, 492, 503, 503, 521, 521, 535, 535, 555, 555, 562, 562, 586, 586, 603, 603, 621, 621, 626, 626, 656, 656, 679, 679, 703, 703, 731, 731, 778, 778, 790, 790, 802, 802, 870, 870, 904, 904, 940, 940, 1096, 1096, 1117, 1117, 1254, 1254, 1271, 1271, 2962, 2962, 2968, 2968], "q = (0, 1/2, 0)": [158, 158, 223, 223, 255, 255, 268, 268, 289, 289, 301, 301, 325, 325, 345, 345, 358, 358, 372, 372, 378, 378, 393, 393, 405, 405, 425, 425, 461, 461, 476, 476, 488, 488, 501, 501, 520, 520, 525, 525, 548, 548, 578, 578, 580, 580, 604, 604, 610, 610, 631, 631, 653, 653, 659, 659, 674, 674, 717, 717, 730, 730, 812, 812, 839, 839, 869, 869, 876, 876, 912, 912, 1111, 1111, 1113, 1113, 1262, 1262, 1298, 1298, 2978, 2978, 3019, 3019], "q = (0, 1/2, 1/2)": [179, 179, 214, 214, 253, 253, 275, 275, 293, 293, 315, 315, 326, 326, 346, 346, 353, 353, 361, 361, 384, 384, 390, 390, 414, 414, 416, 416, 451, 451, 454, 454, 482, 482, 512, 512, 516, 516, 542, 542, 549, 549, 556, 556, 573, 573, 584, 584, 633, 633, 644, 644, 646, 646, 678, 678, 700, 700, 716, 716, 759, 759, 783, 783, 816, 816, 874, 874, 875, 875, 902, 902, 1110, 1110, 1119, 1119, 1267, 1267, 1291, 1291, 2983, 2983, 3007, 3007], "q = (1/2, 1/2, 1/2)": [181, 181, 222, 222, 233, 233, 287, 287, 305, 305, 313, 313, 322, 322, 324, 324, 347, 347, 369, 369, 372, 372, 396, 396, 428, 428, 431, 431, 447, 447, 460, 460, 483, 483, 491, 491, 521, 521, 532, 532, 556, 556, 563, 563, 593, 593, 594, 594, 616, 616, 627, 627, 650, 650, 671, 671, 682, 682, 712, 712, 727, 727, 798, 798, 845, 845, 873, 873, 892, 892, 901, 901, 1110, 1110, 1113, 1113, 1263, 1263, 1290, 1290, 2978, 2978, 3014, 3014], "q = (1/2, 1/2, 0)": [198, 198, 220, 220, 249, 249, 272, 272, 287, 287, 307, 307, 321, 321, 338, 338, 342, 342, 359, 359, 391, 391, 409, 409, 413, 413, 430, 430, 458, 458, 464, 464, 478, 478, 484, 484, 517, 517, 535, 535, 550, 550, 572, 572, 578, 578, 583, 583, 613, 613, 623, 623, 648, 648, 679, 679, 696, 696, 737, 737, 762, 762, 782, 782, 829, 829, 862, 862, 878, 878, 901, 901, 1107, 1107, 1120, 1120, 1263, 1263, 1290, 1290, 2982, 2982, 3006, 3006]}, "dispersion_cm-1": {"(ζ, 0, 0)": {"ζ = 0": [0, 0, 0, 204, 240, 243, 272, 276, 277, 287, 308, 314, 316, 325, 329, 338, 342, 347, 356, 374, 378, 387, 414, 441, 445, 446, 448, 452, 452, 474, 483, 483, 489, 497, 506, 512, 526, 526, 528, 532, 543, 550, 553, 559, 577, 595, 602, 608, 621, 624, 634, 635, 651, 654, 662, 692, 692, 707, 707, 719, 731, 776, 781, 822, 823, 827, 851, 853, 888, 890, 933, 964, 1086, 1102, 1110, 1156, 1254, 1255, 1263, 1273, 2951, 2962, 2965, 2966], "ζ = 1/4*": [74, 87, 154, 184, 211, 245, 256, 270, 272, 273, 284, 318, 318, 321, 339, 346, 346, 359, 369, 376, 385, 390, 403, 417, 422, 432, 445, 456, 461, 466, 468, 481, 494, 502, 509, 517, 520, 529, 531, 546, 551, 554, 560, 563, 569, 584, 600, 603, 613, 627, 636, 644, 645, 654, 659, 687, 694, 708, 715, 730, 743, 784, 788, 812, 819, 823, 845, 848, 890, 903, 925, 966, 1090, 1092, 1113, 1152, 1256, 1257, 1262, 1269, 2950, 2964, 2966, 2970], "ζ = 1/2": [115, 135, 169, 188, 215, 224, 238, 239, 266, 279, 287, 303, 304, 334, 347, 350, 359, 367, 372, 376, 384, 402, 405, 407, 423, 430, 435, 436, 439, 459, 476, 479, 487, 510, 513, 519, 526, 529, 531, 538, 551, 554, 558, 569, 580, 583, 598, 601, 610, 622, 634, 635, 643, 656, 665, 697, 708, 716, 724, 729, 736, 796, 799, 805, 806, 811, 835, 876, 891, 892, 922, 967, 1080, 1099, 1112, 1146, 1258, 1259, 1262, 1263, 2949, 2962, 2970, 2975]}, "(0, ζ, 0)": {"ζ = 0": [0, 0, 0, 204, 240, 243, 243, 276, 276, 287, 308, 308, 318, 329, 334, 337, 342, 347, 356, 374, 378, 389, 414, 441, 445, 446, 448, 448, 459, 467, 474, 483, 483, 489, 497, 519, 526, 528, 529, 543, 548, 550, 552, 565, 592, 602, 608, 621, 622, 630, 632, 635, 636, 651, 654, 662, 707, 707, 710, 719, 730, 776, 798, 821, 822, 827, 846, 880, 888, 890, 933, 946, 1086, 1105, 1110, 1112, 1254, 1263, 1272, 1301, 2950, 2965, 2966, 3045], "ζ = 1/4*": [89, 122, 144, 207, 241, 246, 268, 270, 288, 288, 294, 312, 328, 329, 335, 340, 353, 360, 361, 366, 376, 383, 400, 412, 421, 434, 441, 450, 454, 465, 474, 475, 489, 493, 499, 510, 511, 522, 528, 529, 552, 558, 566, 578, 586, 592, 595, 608, 611, 617, 626, 641, 642, 643, 662, 676, 688, 701, 703, 715, 730, 762, 801, 820, 832, 836, 854, 866, 885, 885, 916, 936, 1097, 1107, 1113, 1114, 1257, 1263, 1283, 1303, 2969, 2974, 2977, 3040], "ζ = 1/2": [158, 158, 223, 223, 255, 255, 268, 268, 289, 289, 301, 301, 325, 325, 345, 345, 358, 358, 372, 372, 378, 378, 393, 393, 405, 405, 425, 425, 461, 461, 476, 476, 488, 488, 501, 501, 520, 520, 525, 525, 548, 548, 578, 578, 580, 580, 604, 604, 610, 610, 631, 631, 653, 653, 659, 659, 674, 674, 717, 717, 730, 730, 812, 812, 839, 839, 869, 869, 876, 876, 912, 912, 1111, 1111, 1113, 1113, 1262, 1262, 1298, 1298, 2978, 2978, 3019, 3019]}, "(0, 0, ζ)": {"ζ = 0": [0, 0, 0, 204, 240, 243, 250, 272, 276, 287, 308, 308, 316, 325, 329, 338, 342, 347, 356, 374, 378, 387, 414, 441, 445, 446, 446, 448, 452, 467, 474, 483, 483, 489, 497, 512, 525, 526, 528, 532, 543, 548, 550, 553, 588, 602, 608, 610, 621, 624, 634, 634, 651, 654, 658, 692, 707, 707, 719, 727, 745, 776, 781, 822, 823, 827, 853, 875, 888, 890, 933, 954, 1086, 1102, 1110, 1123, 1254, 1255, 1263, 1281, 2962, 2965, 2966, 2966], "ζ = 1/4*": [74, 79, 135, 209, 214, 226, 235, 249, 267, 282, 287, 293, 327, 338, 343, 348, 357, 362, 364, 378, 381, 391, 397, 410, 431, 436, 446, 449, 454, 465, 471, 483, 492, 497, 502, 510, 515, 527, 528, 543, 543, 549, 558, 558, 576, 592, 608, 615, 623, 627, 633, 634, 647, 656, 670, 676, 692, 709, 731, 732, 762, 779, 780, 806, 814, 816, 862, 875, 894, 900, 933, 950, 1089, 1101, 1112, 1122, 1254, 1255, 1265, 1278, 2961, 2964, 2966, 2968], "ζ = 1/2": [146, 146, 156, 156, 213, 213, 253, 253, 272, 272, 286, 286, 302, 302, 340, 340, 362, 362, 380, 380, 398, 398, 405, 405, 430, 430, 434, 434, 463, 463, 485, 485, 492, 492, 503, 503, 521, 521, 535, 535, 555, 555, 562, 562, 586, 586, 603, 603, 621, 621, 626, 626, 656, 656, 679, 679, 703, 703, 731, 731, 778, 778, 790, 790, 802, 802, 870, 870, 904, 904, 940, 940, 1096, 1096, 1117, 1117, 1254, 1254, 1271, 1271, 2962, 2962, 2968, 2968]}}, "density_of_states": {"bin_width_cm-1": 200, "percent_of_modes": [4, 23, 29, 19, 10, 5, 5, 0, 0, 0, 0, 0, 0, 0, 4, 1]}, "mean_frequency_cm-1": 702, "mean_frequency_by_element_cm-1": {"Al": 436, "H": 1700, "Si": 515, "O": 566}, "debye_temperature_of_the_mean_frequency_K": 1347, "widest_gap_cm-1": 1646, "branch_groups": [{"branches": 72, "range_cm-1": [0, 967], "kinetic_energy_percent": {"O": 66, "Al": 17, "Si": 17}}, {"branches": 4, "range_cm-1": [1080, 1155], "kinetic_energy_percent": {"H": 90}}, {"branches": 4, "range_cm-1": [1253, 1303], "kinetic_energy_percent": {"H": 92}}, {"branches": 4, "range_cm-1": [2949, 3045], "kinetic_energy_percent": {"H": 94}}], "zero_point_energy_meV_per_atom": 130.6, "vibrational_free_energy_meV_per_atom": {"50 K": 131, "100 K": 130, "200 K": 128, "298 K": 121, "600 K": 74, "1000 K": -35}, "vibrational_entropy_J_per_K_mol_atoms": {"50 K": 0.1, "100 K": 0.9, "200 K": 4.4, "298 K": 8.8, "600 K": 20.6, "1000 K": 31.5}, "isochoric_heat_capacity_J_per_K_mol_atoms": {"50 K": 0.4, "100 K": 2.4, "200 K": 8.5, "298 K": 13.3, "600 K": 19.9, "1000 K": 22.5}, "isochoric_specific_heat_at_298_K_J_per_g_K": 0.775, "mean_on_site_force_constant_N_per_m": {"Al": 350, "H": 218, "Si": 532, "O": 372}, "rms_displacement_along_one_axis_at_298_K_Å": {"Al": 0.056, "H": 0.121, "Si": 0.055, "O": 0.061}, "rms_displacement_along_one_axis_at_0_K_Å": {"Al": 0.041, "H": 0.115, "Si": 0.039, "O": 0.048}, "rms_displacement_by_axis_at_298_K_Å": {"Al": {"a": 0.055, "b": 0.06, "c": 0.051}, "H": {"a": 0.126, "b": 0.119, "c": 0.108}, "Si": {"a": 0.058, "b": 0.058, "c": 0.049}, "O": {"a": 0.063, "b": 0.062, "c": 0.056}}}, "structure": {"cell": {"a": 7.002, "b": 4.373, "c": 9.185, "beta": 129.99}, "sites": [["Al", "4e", 0.1397, 0.029, 0.4353], ["H", "4e", 0.1373, 0.5359, 0.6878], ["Si", "4e", 0.4076, 0.0265, 0.8199], ["O", "4e", 0.1307, 0.7037, 0.7592], ["O", "4e", 0.1376, 0.1945, 0.6243], ["O", "4e", 0.3734, 0.1886, 0.9796], ["O", "4e", 0.3938, 0.7007, 0.1535]], "relaxed_in": "r²SCAN", "starting_structure": "a measured one from the Crystallography Open Database"}, "ground_state": {"method": "r²SCAN", "program": "dft", "energy_above_hull_meV_per_atom": 63, "magnetic_order": "none"}, "notes_on_the_results": {"notes": ["The zone's boundary is listed only where a wave doubles the cell. The softest mode there has 47% of its kinetic energy on O, 28% on Si and 24% on Al."]}, "run_times": {"this_property": ["r²SCAN single point (28 atoms, 64 k-points): 24 s on 4 vCPUs (AMD EPYC).", "r²SCAN single point, 189 runs: from 6 s (28 atoms, 64 k-points) to 27 s (56 atoms, 32 k-points) on 16 vCPUs (AMD EPYC), summing to 44 min.", "r²SCAN DFPT permittivity and Born charges with their ground state (28 atoms, 48 k-points, further k-points of its own for the field's response): 15 s on 16 vCPUs (AMD EPYC).", "phonopy, phonon spectrum and thermal properties from given force constants (28 atoms): 11 s on 4 vCPUs (AMD EPYC).", "phonopy, phonon density of states from given force constants (28 atoms): 5 s on 4 vCPUs (AMD EPYC).", "phonopy, phonon dispersion from given force constants (28 atoms): 2 s on 4 vCPUs (AMD EPYC).", "Together these used 12 vCPU-hours."]}}